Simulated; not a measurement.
{"formula": "Pd2AuGa", "space_group": "Fmmm", "property": "Bader charges", "method": {"name": "r²SCAN, with Bader's analysis of the density", "program": "our DFT code", "known_error": "In our tests on over 100 crystals, our DFT code's and VASP's mean charges of an element differed by 0.01 e in the median, and by about 0.3 e at most, in perchlorates, where our DFT code's match a calculation with all the electrons."}, "notes": ["A Bader charge is not an oxidation state: in a salt it's usually smaller, and in an alloy it also counts how the atoms share the space.", "Our own script averages the atoms' charges, and gives any maximum of the density on a bond between two like atoms of a non-metal or metalloid to those atoms.", "Electrons between the atoms, as in an electride, count as an atom's unless the density has a maximum there.", "The values leave out spin–orbit coupling."], "values": {"mean_charges_e": {"Pd": -0.19, "Au": -0.36, "Ga": 0.74}, "mean_basin_volumes_Å3": {"Pd": 15.8, "Au": 17.9, "Ga": 11.8}}, "structure": {"cell": {"a": 7.553, "b": 7.97, "c": 8.162}, "sites": [["Pd", "8f", 0.25, 0.25, 0.25], ["Pd", "8g", 0.2071, 0, 0], ["Au", "8h", 0, 0.2881, 0], ["Ga", "8i", 0, 0, 0.2483]], "relaxed_in": "r²SCAN", "starting_structure": "a calculated one from the Alexandria database"}, "ground_state": {"method": "r²SCAN", "program": "our DFT code", "energy_above_hull_meV_per_atom": 38, "magnetic_order": "none"}, "run_times": {"this_property": ["Our DFT code, r²SCAN single point with Bader charges (8 atoms, 9×9×9 k-mesh): 56 s on 4 vCPUs (Intel Xeon)."]}}